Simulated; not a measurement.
{"formula": "Ta2WS6", "space_group": "C2/m", "property": "band gap", "method": {"name": "HSE06, without phonons or spin–orbit coupling, but for the values that name the coupling", "program": "dft", "known_error": "In our tests HSE06 closed several narrow gaps, of up to 0.3 eV, and an optical one of 0.75 eV. A zero can also be false where the real crystal has a lower symmetry."}, "notes": ["The calculation keeps the crystal's symmetry, so it could miss a gap that needs orbitals or charges to order, or atoms to pair."], "structure": {"cell": {"a": 15.61, "b": 3.361, "c": 7.114, "beta": 109.8}, "sites": [["Ta", "4i", 0.3499, 0, 0.7013], ["W", "2a", 0, 0, 0], ["S", "4i", 0.1676, 0, 0.0716], ["S", "4i", 0.1724, 0, 0.5669], ["S", "4i", 0.4919, 0, 0.2453]], "relaxed_in": "r²SCAN+rVV10", "starting_structure": "a calculated one from the Alexandria database"}, "values": {"band_gap_eV": 0.0, "band_gap_with_spin_orbit_eV": 0.0}, "ground_state": {"method": "r²SCAN+rVV10", "program": "dft", "energy_above_hull_meV_per_atom": 84, "band_gap_eV": 0.0, "band_gap_with_spin_orbit_eV": 0.0, "magnetic_order": "none"}, "notes_on_the_results": {"notes": ["The valence and conduction bands overlap, by at least 0.22 eV.", "When HSE06 is made self-consistent with spin–orbit coupling, any gap is still under 0.05 eV."]}, "run_times": {"this_property": ["HSE06 single point with band energies (9 atoms, 96 k-points, bands at 11 k-points): 27 s on 16 vCPUs (AMD EPYC).", "HSE06 single point (9 atoms, 96 k-points): 17 s on 16 vCPUs (AMD EPYC).", "HSE06+SOC single point with band energies (9 atoms, 96 k-points, bands at 3 k-points): 3.1 min on 16 vCPUs (AMD EPYC).", "Together these used 62 vCPU-minutes."]}}